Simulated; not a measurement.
{"formula": "Ca3Pd2Zn9", "space_group": "Immm", "property": "electric field gradients and quadrupole couplings", "method": {"name": "r²SCAN", "program": "our DFT code", "known_error": "In our tests on 74 crystals, 83 quadrupole couplings of various elements lay typically 10% from the measured ones, and within 25% four times in five, though small ones can be far off."}, "notes": ["The gradients are for atoms at rest. Vzz is the tensor's principal value of largest size. A coupling is the size of eQVzz/h, for the isotope's tabulated quadrupole moment Q (Stone, IAEA, INDC(NDS)-0833, 2021). A site's number counts its element's sites in the structure's order.", "The gradient at Pd is what is left of large parts that cancel. In our repeats of gradients over 0.3 × 10²¹ V/m² that passed our other checks, our DFT code's and VASP's sizes differed by over a quarter at 3 of 36 sites of Pd and 12 of 55 of Pt."], "caution": "Some of these results are doubtful; see the notes after them.", "values": {"sites": {"Ca1": {"Vzz_1e21_V_per_m2": 1.1, "asymmetry": 0.02, "isotope": "43Ca", "quadrupole_coupling_size_MHz": 1.08, "highest_NQR_line_MHz": 0.232}, "Ca2": {"Vzz_1e21_V_per_m2": 0.85, "asymmetry": 0.58, "isotope": "43Ca", "quadrupole_coupling_size_MHz": 0.841, "highest_NQR_line_MHz": 0.174}, "Pd": {"Vzz_1e21_V_per_m2": 4.89, "asymmetry": 0.36, "isotope": "105Pd", "quadrupole_coupling_size_MHz": 78.0, "highest_NQR_line_MHz": 22.9}, "Zn1": {"Vzz_1e21_V_per_m2": 1.04, "asymmetry": 0.76, "Vzz_axis": "along c", "isotope": "67Zn", "quadrupole_coupling_size_MHz": 3.06, "highest_NQR_line_MHz": 0.842}, "Zn2": {"Vzz_1e21_V_per_m2": 5.89, "asymmetry": 0.58, "Vzz_axis": "at 71° to its shortest bond (to Zn)", "isotope": "67Zn", "quadrupole_coupling_size_MHz": 17.4, "highest_NQR_line_MHz": 4.93}, "Zn3": {"Vzz_1e21_V_per_m2": -3.86, "asymmetry": 0.76, "Vzz_axis": "at 59° to its shortest bond (to Zn)", "isotope": "67Zn", "quadrupole_coupling_size_MHz": 11.4, "highest_NQR_line_MHz": 3.13}}}, "structure": {"cell": {"a": 4.337, "b": 8.968, "c": 12.927}, "sites": [["Ca", "2a", 0, 0, 0], ["Ca", "4i", 0, 0, 0.3039], ["Pd", "4h", 0, 0.1924, 0.5], ["Zn", "2d", 0.5, 0, 0.5], ["Zn", "8l", 0, 0.2816, 0.1246], ["Zn", "8l", 0, 0.3544, 0.3319]], "relaxed_in": "r²SCAN", "starting_structure": "a calculated one from the Alexandria database"}, "ground_state": {"method": "r²SCAN", "program": "our DFT code", "energy_above_hull_meV_per_atom": 20, "magnetic_order": "none"}, "notes_on_the_results": {"notes": ["At Zn1, a coarser mesh of k-points changes the gradient by 9%.", "At Ca1, Ca2 and Pd, a coarser mesh of k-points may change the gradient by up to a quarter, or by 0.04 × 10²¹ V/m² where it is small."]}, "run_times": {"this_property": ["Our DFT code, r²SCAN single point with electric field gradients, 2 runs (14 atoms): 14 s (400 k-points) and 21 s (768 k-points) on 16 vCPUs (AMD EPYC)."]}}